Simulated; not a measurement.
{"formula": "YPd4Zn2Al", "space_group": "R-3m", "property": "Bader charges", "method": {"name": "r²SCAN, with Bader's analysis of the density", "program": "our DFT code", "known_error": "In our tests on over 100 crystals, our DFT code's and VASP's mean charges of an element differed by 0.01 e in the median, and by about 0.3 e at most, in perchlorates, where our DFT code's match a calculation with all the electrons."}, "notes": ["Sites are numbered by element in the order of the structure's list, and are given only where an element's atoms differ by 0.05 e or more.", "A Bader charge is not an oxidation state: in a salt it's usually smaller, and in an alloy it also counts how the atoms share the space.", "Our own script averages the atoms' charges, and gives any maximum of the density on a bond between two like atoms of a non-metal or metalloid to those atoms.", "Electrons between the atoms, as in an electride, count as an atom's unless the density has a maximum there."], "values": {"mean_charges_e": {"Y": 1.75, "Pd": -1.03, "Zn": 0.26, "Al": 1.84}, "charges_of_unlike_sites_e": {"Pd1": -0.9, "Pd2": -1.15}, "mean_basin_volumes_Å3": {"Y": 13.9, "Pd": 20.2, "Zn": 13.2, "Al": 6.7}}, "structure": {"cell": {"a": 4.418, "c": 22.653}, "sites": [["Y", "3a", 0, 0, 0], ["Pd", "6c", 0, 0, 0.131], ["Pd", "6c", 0, 0, 0.392], ["Zn", "6c", 0, 0, 0.248], ["Al", "3b", 0, 0, 0.5]], "relaxed_in": "r²SCAN", "starting_structure": "a calculated one from the Alexandria database"}, "ground_state": {"method": "r²SCAN", "program": "our DFT code", "energy_above_hull_meV_per_atom": 63, "magnetic_order": "none"}, "run_times": {"this_property": ["Our DFT code, r²SCAN single point with Bader charges (8 atoms, 864 k-points): 27 s on 4 vCPUs (AMD EPYC)."]}}